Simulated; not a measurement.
{"series": "TiBr4* + Si* → TiBr3* + SiBr* on C54-TiSi₂(111)", "what_changes": "the layer that covers the face", "about": "These values are gathered from the members' own records, and the series may have further members that aren't given here. A pair of members is compared in the methods that have both. The methods disagree on it if two put it in opposite orders, each by more than any stated margin, and it's otherwise too close to tell if one is within that margin. Signs are counted likewise. A percentage is null where the mean size is within the margin. Agreement between methods doesn't show that they're right.", "quantities": [{"quantity": "the top above the reactants, in eV", "methods_and_checks": ["Plane-wave PAW DFT. rev-vdW-DF2 made the structures and vibrations, from starts that learned potentials proposed, and r²SCAN+rVV10, optB88-vdW and RPBE are single points on those structures. optB88-vdW is close kin to rev-vdW-DF2, so their agreement shows little. RPBE has no dispersion, so it binds large fragments too weakly, to the slab and to each other. A star marks what is adsorbed. Energies are electronic, with no zero-point energy unless they say so. PET-MAD ran with D3 dispersion. A covered cell keeps its whole layer, and no barrier to getting through that is counted. Against 15 barriers of small molecules on Ru, Rh, Ir and NiAl, derived from measurements (three are those of functionals that match molecular beams, one of them RPBE), the mean absolute error was 0.41 eV (46% of the mean size) in rev-vdW-DF2, 0.50 (55%) in r²SCAN+rVV10, 0.35 (39%) in optB88-vdW and 0.16 (18%) in RPBE. On average rev-vdW-DF2 put the 7 from the gas 0.56 eV (77%) too low, the 5 splittings on the surface 0.29 eV (31%) too low and the 3 recombinations 0.28 eV (22%) too high. In rev-vdW-DF2, 29 differences between them of over 0.2 eV (0.87 on average) were 58% off, and 86% had the right sign. So rev-vdW-DF2 missed our pass mark (0.2 eV and 25%, with differences under 50% off and 85% right in sign). RPBE met it. Trends between faces are barely tested. No measured case had a halogen, a precursor or a large ligand, or was on Mo or a silicide. That check is of clean faces. Among spectators only two values were checked, water's binding among O on Ru and CO's barrier to burning among O on Rh (with 0.44 of a layer, against the measured 0.5), and the mean absolute error was 0.18 eV (20% of the mean size) in rev-vdW-DF2, 0.33 (37%) in r²SCAN+rVV10, 0.18 (21%) in optB88-vdW and 0.27 (30%) in RPBE. These are too few for a pass."], "members": [{"member": "none", "r²SCAN+rVV10": 0.43, "optB88-vdW": 0.41, "RPBE": 0.23}, {"member": "Si*, 12 in the cell, or 8.8 a nm²", "note": "Its own record lists doubts.", "r²SCAN+rVV10": 0.72, "optB88-vdW": 0.69, "RPBE": 1.06}]}]}